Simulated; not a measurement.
{"material": "YNi₃ on AlGaN₂(0001)", "family": "contacts to nitride semiconductors", "design": {"semiconductor": "AlGaN2", "face": "(0001)", "contact": "YNi3"}, "name": "YNi₃ on AlGaN₂(0001)", "semiconductor": "AlGaN2", "semiconductor_face": "(0001)", "contact": "YNi3", "contact_structure": "relaxed from COD 2310248", "contact_space_group": "R-3m", "spin": "none, so any magnetic order is left out", "terminating_element": null, "segregated_element": null, "method": "Periodic cells of alternating semiconductor and contact, each with two interfaces and its own orientation of the contact, which takes the strain. The learned potential PET-MAD chose each cell's endings and arrangement. Our DFT code then relaxed all but the semiconductor's middle in r²SCAN (PAW, 480 eV). A barrier joins r²SCAN's Fermi level to the bulk's HSE06 band edges through the electrostatic potential in that middle, with spin–orbit coupling in the valence edge. It is the named face's, and the interface energy is the mean of that face's and the opposite one's. The interface energy is against the bulk semiconductor and the strained contact, whose strain energy is the learned potential's, at the chemical potentials given, which are in the middle of any range that is left free, and against the pure element for any added atoms. That with no reservoir has each cell at the potentials that favour it least, of those that the two crystals allow with the difference between the two mixed elements held as given. A relaxation has settled once its forces are under 0.12 eV/Å and the next step promises under 0.03 eV, or once they are under 0.35 eV/Å and two steps have gained under 0.03 eV.", "check_against_measurements": {"summary": "This method failed its comparison with measurements on such contacts. Against published electron barriers of 13 contacts on GaN and AlN, it was 1.16 eV off (root mean square), though studies of n-type and p-type layers differ by more than that among themselves. Within one study, the difference between two contacts was 1.00 eV off, which is worse than the 0.42 eV of predicting none. AlGaN₂, BN, most compounds and interface energies are unchecked. That comparison came before the search was made to favour stoichiometric faces, and a rerun of most of its cases was still worse than predicting none. The calculated gaps of GaN and AlN are 3.15 and 5.61 eV, against a measured 3.43 (Liu et al., MRS Proceedings) and 6.02 (Physical Review B 82, 075208, 2010). So these values are this method's, and aren't known to be a real contact's.", "properties": {}}, "notes": ["across this face the ordered alloy is a stack of pure planes, and each face is tried with only three of its four endings, so which parent compound's layer the contact meets, and a surplus of up to a plane, needn't be a preference", "on this polar face the barrier is rough, as the potential's slope in the semiconductor's middle is followed in a straight line to the face", "every interface is clean and at 0 K; the search lets the outer 3 to 4 Å of each crystal mix, which for a reactive metal can take up most or all of the contact, as that may be only 11 Å thick", "the search is short and can miss the lowest arrangement, and the barriers have no image lowering or band bending", "the k-mesh is shifted to leave out the zone's centre, so states at a band's very edge aren't sampled; a negative barrier means that the Fermi level lies in the band, and its size is rough", "VASP supplied the band edges' small steps from the k-mesh to the true extrema, and the spin–orbit shift", "the two mixed elements' chemical potentials differ as the energies of formation of AlN and GaN do, or as nearly as the contact allows", "in choosing the cells, any more or less N than a stoichiometric face has was priced at whichever end of the semiconductor's range of chemical potentials favours it least", "AlGaN₂ is an ordered crystal, which stands for the alloy with equal parts", "the search could add or remove outer atoms, so the element that meets the contact needn't be the one that usually ends this face"], "caution": "Some of these results are doubtful; see the notes after them.", "electron_barrier_eV": 1.62, "hole_barrier_eV": 2.56, "hse06_band_gap_eV": 4.18, "interface_energy_J_per_m2": 0.91, "interface_energy_with_no_reservoir_J_per_m2": 1.4, "values_are": "means over the cells", "cells_without_a_result": 0, "barrier_standard_error_eV": 0.28, "barrier_standard_error_is": "from these cells' scatter", "chemical_potentials_against_the_elements_eV": {"Al": -2.6, "Ga": -0.65, "N": -0.65, "Y": -0.72, "Ni": -0.24}, "cells": [{"contact_face": "(0001)", "contact_strains_percent": [-2.6, -2.6], "area_angstrom2": 60.0, "formula": "Al28Ga33N62Ni56Y22", "electron_barrier_eV": 1.9, "hole_barrier_eV": 2.28, "interface_energy_J_per_m2": 0.9, "rough_electron_barrier_at_the_opposite_face_eV": 1.34, "k_mesh": [4, 4, 1], "largest_force_eV_per_angstrom": 0.059, "relaxation_settled": true, "thickest_mixed_layer_angstrom": 0.0, "contact_atoms": 78, "contact_atoms_over_3.6_angstrom_from_the_semiconductors": 64, "structure_from_the_learned_potential": {"lattice_angstrom": [[-1.573, 8.172, 0.0], [-6.291, -5.448, 0.0], [1.249, 4.24, 41.731]], "species": ["Ni", "Ni", "Ni", "Ni", "Ni", "Ni", "Ni", "Ni", "Ni", "Y", "Y", "Ni", "Ni", "Y", "Y", "N", "N", "N", "N", "N", "N", "N", "Ga", "Ga", "Ga", "Ga", "Ga", "Ga", "Ga", "N", "N", "N", "N", "N", "N", "N", "Al", "Al", "Al", "Al", "Al", "Al", "Al", "N", "N", "N", "N", "N", "N", "N", "Ga", "Ga", "Ga", "Ga", "Ga", "Ga", "Ga", "N", "N", "N", "N", "N", "N", "N", "Al", "Al", "Al", "Al", "Al", "Al", "Al", "N", "N", "N", "N", "N", "N", "N", "Ga", "Ga", "Ga", "Ga", "Ga", "Ga", "Ga", "N", "N", "N", "N", "N", "N", "N", "Al", "Al", "Al", "Al", "Al", "Al", "Al", "N", "N", "N", "N", "N", "N", "N", "Ga", "Ga", "Ga", "Ga", "Ga", "Ga", "Ga", "Al", "N", "N", "N", "N", "N", "N", "N", "Al", "Al", "Al", "Al", "Al", "Al", "Ga", "N", "N", "Ga", "N", "N", "N", "N", "Ga", "Ga", "Ga", "Y", "Y", "Y", "Ni", "Ni", "Ni", "Y", "Y", "Y", "Ni", "Ni", "Ni", "Ni", "Ni", "Ni", "Ni", "Ni", "Ni", "Ni", "Ni", "Ni", "Y", "Y", "Y", "Ni", "Ni", "Ni", "Ni", "Ni", "Ni", "Ni", "Ni", "Ni", "Ni", "Ni", "Ni", "Y", "Y", "Y", "Ni", "Ni", "Ni", "Y", "Y", "Y", "Ni", "Ni", "Ni", "Ni", "Ni", "Ni", "Ni", "Ni", "Ni", "Ni", "Ni", "Ni", "Y", "Y", "Y", "Ni", "Ni", "Ni"], "cartesian_positions_angstrom": [[-4.362, 3.624, -14.584], [-5.722, -0.863, -14.506], [-3.469, 5.875, -14.49], [-6.584, -3.214, -14.466], [-2.706, 1.838, -14.446], [-5.031, 1.394, -14.422], [-1.104, 0.003, -14.378], [-1.114, 6.319, -14.36], [-4.243, -2.735, -14.374], [-3.247, -0.487, -12.786], [-6.698, 3.074, -12.595], [-5.954, 0.529, -12.463], [-1.486, 1.536, -12.438], [-3.268, 3.843, -12.266], [-6.161, -1.937, -12.111], [-4.731, 2.797, -10.679], [-1.599, 2.725, -10.669], [-6.256, -0.025, -10.57], [-7.83, 2.727, -10.556], [-3.124, -0.032, -10.523], [-3.179, 5.412, -10.551], [-4.774, -2.727, -10.517], [-1.529, -0.933, -9.916], [-3.189, 1.787, -9.919], [-6.254, 1.81, -9.871], [-1.59, 4.606, -9.824], [-4.775, 4.574, -9.81], [-4.667, -0.898, -9.781], [-6.321, -3.694, -9.781], [-3.15, 1.826, -7.95], [-1.56, -0.915, -7.926], [-6.276, 1.81, -7.916], [-1.565, 4.538, -7.906], [-4.733, 4.541, -7.881], [-6.308, -3.634, -7.87], [-4.715, -0.909, -7.866], [-3.123, 0.005, -7.33], [-1.573, 8.154, -7.316], [-3.152, 5.457, -7.317], [-4.714, 2.722, -7.314], [-1.59, 2.723, -7.31], [-6.284, 0.004, -7.299], [-4.727, -2.725, -7.286], [-4.722, -2.724, -5.416], [-6.294, 0.002, -5.427], [-3.14, 0.005, -5.444], [-4.717, 2.721, -5.435], [0.002, -0.003, -5.435], [-1.581, 2.726, -5.434], [-3.147, 5.448, -5.436], [-6.297, -3.634, -4.753], [-1.576, 4.541, -4.752], [-4.714, -0.903, -4.754], [-6.291, 1.818, -4.751], [-1.573, -0.907, -4.756], [-3.148, 1.815, -4.751], [-4.717, 4.538, -4.753], [-6.291, -3.632, -2.798], [-1.573, 4.54, -2.798], [-4.718, -0.908, -2.798], [-6.291, 1.816, -2.798], [-1.573, -0.908, -2.798], [-3.145, 1.816, -2.798], [-4.718, 4.54, -2.798], [-4.718, -2.724, -2.226], [-6.291, 0.0, -2.226], [-3.145, 0.0, -2.226], [-4.718, 2.724, -2.226], [0.0, 0.0, -2.226], [-1.573, 2.724, -2.226], [-3.145, 5.448, -2.226], [-4.718, -2.724, -0.334], [-6.291, 0.0, -0.334], [-3.145, 0.0, -0.334], [-4.718, 2.724, -0.334], [0.0, 0.0, -0.334], [-1.573, 2.724, -0.334], [-3.145, 5.448, -0.334], [-6.291, -3.632, 0.334], [-1.573, 4.54, 0.334], [-4.718, -0.908, 0.334], [-6.291, 1.816, 0.334], [-1.573, -0.908, 0.334], [-3.145, 1.816, 0.334], [-4.718, 4.54, 0.334], [-6.291, -3.632, 2.3], [-1.573, 4.54, 2.3], [-4.718, -0.908, 2.3], [-6.291, 1.816, 2.3], [-1.573, -0.908, 2.3], [-3.145, 1.816, 2.3], [-4.718, 4.54, 2.3], [-4.718, -2.724, 2.872], [-6.291, 0.0, 2.872], [-3.145, 0.0, 2.872], [-4.718, 2.724, 2.872], [0.0, 0.0, 2.872], [-1.573, 2.724, 2.872], [-3.145, 5.448, 2.872], [-4.713, -2.72, 4.768], [-6.29, 0.008, 4.764], [-3.15, -0.0, 4.778], [-4.729, 2.724, 4.78], [0.003, -0.004, 4.775], [-1.571, 2.726, 4.786], [-3.151, 5.445, 4.77], [-6.272, -3.638, 5.407], [-1.567, 4.561, 5.404], [-4.731, -0.907, 5.431], [-6.296, 1.809, 5.452], [-1.572, -0.911, 5.425], [-3.158, 1.817, 5.394], [-4.721, 4.54, 5.436], [-1.537, 2.747, 7.782], [-1.557, 4.555, 7.382], [-1.576, -0.925, 7.384], [-4.741, -0.903, 7.393], [-6.268, -3.626, 7.394], [-6.307, 1.799, 7.435], [-3.153, 1.823, 7.417], [-4.726, 4.526, 7.408], [-4.764, 2.723, 7.987], [-3.143, 5.433, 7.967], [-3.154, -0.044, 7.931], [-4.698, -2.7, 7.994], [-0.024, 0.003, 7.991], [-6.295, -0.012, 8.039], [-2.803, 1.969, 9.912], [-3.155, 0.094, 9.789], [-3.114, 5.305, 9.828], [-4.699, 4.5, 10.575], [-6.314, -5.369, 9.838], [-4.59, -2.582, 9.872], [-4.684, 2.642, 9.941], [-6.349, -0.068, 9.981], [-6.453, 1.824, 10.63], [-4.634, -0.763, 10.743], [-1.67, 4.42, 10.724], [-1.64, -0.985, 10.99], [-6.181, -3.49, 11.007], [-4.277, 2.079, 12.47], [-6.861, 2.742, 13.068], [-2.22, 3.684, 13.01], [-3.915, -0.598, 13.144], [-6.589, -0.028, 13.461], [-4.934, 4.969, 13.645], [-1.566, 0.998, 13.833], [-5.609, 2.436, 15.111], [-3.287, 2.911, 15.09], [-5.592, -3.924, 15.143], [-2.512, 5.146, 15.133], [-4.076, 0.647, 15.165], [-0.925, 3.32, 15.174], [-2.489, -1.169, 15.185], [-1.653, 7.368, 15.156], [-4.893, -1.601, 15.207], [-5.91, -2.579, 17.154], [-4.309, 2.017, 17.141], [-2.736, 6.504, 17.142], [-1.701, 1.066, 17.155], [-6.412, 0.168, 17.057], [-4.851, 4.718, 17.097], [-3.796, -0.728, 17.17], [-2.236, 3.797, 17.152], [-6.934, 2.892, 17.145], [-0.918, 3.343, 19.142], [-5.632, 2.439, 19.134], [-2.486, -1.195, 19.142], [-5.63, -3.924, 19.145], [-4.058, 0.626, 19.142], [-2.487, 5.158, 19.138], [-4.847, -1.648, 19.137], [-3.271, 2.894, 19.148], [-1.696, 7.43, 19.134], [-1.695, 1.07, 20.549], [-6.417, 0.17, 20.522], [-4.848, 4.705, 20.534], [-5.892, -2.559, 21.234], [-4.327, 1.985, 21.242], [-2.745, 6.521, 21.232], [-3.801, -0.743, 21.952], [-2.222, 3.797, 21.949], [-6.934, 2.888, 21.978], [-4.583, -3.014, 23.331], [-3.008, 1.529, 23.316], [-1.429, 6.064, 23.31], [-6.151, -1.2, 23.336], [-4.581, 3.346, 23.362], [-1.437, -0.287, 23.331], [-0.644, 1.986, 23.335], [-5.367, 1.071, 23.35], [-3.798, 5.61, 23.318], [-1.712, 1.104, 25.273], [-6.443, 0.146, 25.296], [-4.862, 4.761, 25.305], [-3.807, -0.745, 25.445], [-2.218, 3.79, 25.413], [-6.923, 2.88, 25.531], [-5.858, -2.553, 25.342], [-4.291, 1.955, 25.325], [-2.725, 6.479, 25.28]]}, "structure_relaxed_in_r2scan": {"lattice_angstrom": [[-1.573, 8.172, 0.0], [-6.291, -5.448, 0.0], [1.325, 4.232, 41.788]], "species": ["Ni", "Ni", "Ni", "Ni", "Ni", "Ni", "Ni", "Ni", "Ni", "Y", "Y", "Ni", "Ni", "Y", "Y", "N", "N", "N", "N", "N", "N", "N", "Ga", "Ga", "Ga", "Ga", "Ga", "Ga", "Ga", "N", "N", "N", "N", "N", "N", "N", "Al", "Al", "Al", "Al", "Al", "Al", "Al", "N", "N", "N", "N", "N", "N", "N", "Ga", "Ga", "Ga", "Ga", "Ga", "Ga", "Ga", "N", "N", "N", "N", "N", "N", "N", "Al", "Al", "Al", "Al", "Al", "Al", "Al", "N", "N", "N", "N", "N", "N", "N", "Ga", "Ga", "Ga", "Ga", "Ga", "Ga", "Ga", "N", "N", "N", "N", "N", "N", "N", "Al", "Al", "Al", "Al", "Al", "Al", "Al", "N", "N", "N", "N", "N", "N", "N", "Ga", "Ga", "Ga", "Ga", "Ga", "Ga", "Ga", "Al", "N", "N", "N", "N", "N", "N", "N", "Al", "Al", "Al", "Al", "Al", "Al", "Ga", "N", "N", "Ga", "N", "N", "N", "N", "Ga", "Ga", "Ga", "Y", "Y", "Y", "Ni", "Ni", "Ni", "Y", "Y", "Y", "Ni", "Ni", "Ni", "Ni", "Ni", "Ni", "Ni", "Ni", "Ni", "Ni", "Ni", "Ni", "Y", "Y", "Y", "Ni", "Ni", "Ni", "Ni", "Ni", "Ni", "Ni", "Ni", "Ni", "Ni", "Ni", "Ni", "Y", "Y", "Y", "Ni", "Ni", "Ni", "Y", "Y", "Y", "Ni", "Ni", "Ni", "Ni", "Ni", "Ni", "Ni", "Ni", "Ni", "Ni", "Ni", "Ni", "Y", "Y", "Y", "Ni", "Ni", "Ni"], "cartesian_positions_angstrom": [[-4.442, 3.629, -14.581], [-5.819, -0.855, -14.526], [-3.564, 5.905, -14.49], [-6.666, -3.217, -14.482], [-2.78, 1.858, -14.464], [-5.129, 1.394, -14.408], [-1.193, 0.018, -14.392], [-1.207, 6.332, -14.404], [-4.319, -2.728, -14.371], [-3.345, -0.386, -12.817], [-6.768, 3.025, -12.645], [-6.172, 0.446, -12.46], [-1.544, 1.621, -12.438], [-3.265, 3.912, -12.316], [-6.115, -1.999, -12.145], [-4.723, 2.806, -10.646], [-1.586, 2.722, -10.647], [-6.262, -0.022, -10.548], [-7.815, 2.726, -10.529], [-3.132, -0.022, -10.528], [-3.176, 5.407, -10.522], [-4.768, -2.72, -10.471], [-1.53, -0.931, -9.948], [-3.187, 1.803, -9.935], [-6.242, 1.814, -9.878], [-1.584, 4.591, -9.833], [-4.769, 4.571, -9.81], [-4.672, -0.892, -9.786], [-6.319, -3.691, -9.783], [-3.146, 1.826, -7.94], [-1.561, -0.914, -7.924], [-6.272, 1.811, -7.904], [-1.562, 4.536, -7.892], [-4.73, 4.54, -7.862], [-6.307, -3.634, -7.856], [-4.712, -0.906, -7.854], [-3.119, 0.006, -7.336], [-1.572, 8.152, -7.325], [-3.149, 5.458, -7.326], [-4.711, 2.721, -7.317], [-1.588, 2.723, -7.312], [-6.283, 0.005, -7.304], [-4.724, -2.725, -7.292], [-4.72, -2.724, -5.409], [-6.291, 0.0, -5.418], [-3.137, 0.004, -5.436], [-4.714, 2.72, -5.425], [0.005, -0.004, -5.429], [-1.577, 2.725, -5.423], [-3.143, 5.448, -5.43], [-6.294, -3.636, -4.758], [-1.574, 4.541, -4.756], [-4.711, -0.904, -4.76], [-6.288, 1.817, -4.756], [-1.569, -0.909, -4.761], [-3.145, 1.813, -4.755], [-4.714, 4.538, -4.759], [-6.291, -3.632, -2.798], [-1.573, 4.54, -2.798], [-4.718, -0.908, -2.798], [-6.291, 1.816, -2.798], [-1.573, -0.908, -2.798], [-3.145, 1.816, -2.798], [-4.718, 4.54, -2.798], [-4.718, -2.724, -2.226], [-6.291, 0.0, -2.226], [-3.145, 0.0, -2.226], [-4.718, 2.724, -2.226], [0.0, 0.0, -2.226], [-1.573, 2.724, -2.226], [-3.145, 5.448, -2.226], [-4.718, -2.724, -0.334], [-6.291, 0.0, -0.334], [-3.145, 0.0, -0.334], [-4.718, 2.724, -0.334], [0.0, 0.0, -0.334], [-1.573, 2.724, -0.334], [-3.145, 5.448, -0.334], [-6.291, -3.632, 0.334], [-1.573, 4.54, 0.334], [-4.718, -0.908, 0.334], [-6.291, 1.816, 0.334], [-1.573, -0.908, 0.334], [-3.145, 1.816, 0.334], [-4.718, 4.54, 0.334], [-6.291, -3.632, 2.3], [-1.573, 4.54, 2.3], [-4.718, -0.908, 2.3], [-6.291, 1.816, 2.3], [-1.573, -0.908, 2.3], [-3.145, 1.816, 2.3], [-4.718, 4.54, 2.3], [-4.718, -2.724, 2.872], [-6.291, 0.0, 2.872], [-3.145, 0.0, 2.872], [-4.718, 2.724, 2.872], [0.0, 0.0, 2.872], [-1.573, 2.724, 2.872], [-3.145, 5.448, 2.872], [-4.711, -2.724, 4.762], [-6.29, 0.009, 4.76], [-3.145, -0.006, 4.761], [-4.731, 2.725, 4.761], [0.005, -0.003, 4.768], [-1.568, 2.724, 4.766], [-3.15, 5.442, 4.764], [-6.276, -3.635, 5.424], [-1.568, 4.551, 5.416], [-4.726, -0.909, 5.43], [-6.291, 1.814, 5.461], [-1.568, -0.913, 5.433], [-3.159, 1.816, 5.397], [-4.72, 4.533, 5.449], [-1.569, 2.727, 7.835], [-1.56, 4.542, 7.379], [-1.568, -0.919, 7.383], [-4.732, -0.902, 7.376], [-6.276, -3.618, 7.393], [-6.295, 1.81, 7.433], [-3.161, 1.819, 7.357], [-4.721, 4.522, 7.412], [-4.731, 2.712, 8.025], [-3.138, 5.432, 7.981], [-3.152, -0.018, 7.928], [-4.696, -2.698, 8.005], [-0.012, 0.014, 8.009], [-6.291, -0.011, 8.021], [-2.723, 1.975, 10.083], [-3.145, 0.108, 9.769], [-3.094, 5.312, 9.836], [-4.672, 4.502, 10.624], [-6.287, -5.35, 9.854], [-4.576, -2.575, 9.865], [-4.636, 2.639, 9.969], [-6.334, -0.058, 9.934], [-6.428, 1.823, 10.637], [-4.634, -0.748, 10.714], [-1.627, 4.478, 10.73], [-1.643, -0.956, 10.963], [-6.107, -3.49, 11.079], [-4.308, 2.06, 12.496], [-6.87, 2.742, 13.093], [-2.222, 3.686, 12.974], [-3.914, -0.612, 13.132], [-6.584, -0.02, 13.49], [-4.891, 4.965, 13.678], [-1.578, 1.005, 13.835], [-5.613, 2.434, 15.13], [-3.279, 2.907, 15.077], [-5.586, -3.922, 15.129], [-2.498, 5.152, 15.135], [-4.083, 0.645, 15.159], [-0.924, 3.326, 15.184], [-2.488, -1.158, 15.207], [-1.653, 7.378, 15.171], [-4.892, -1.599, 15.206], [-5.905, -2.592, 17.161], [-4.299, 2.018, 17.139], [-2.722, 6.488, 17.156], [-1.703, 1.064, 17.168], [-6.409, 0.168, 17.073], [-4.848, 4.719, 17.111], [-3.809, -0.727, 17.186], [-2.245, 3.797, 17.161], [-6.938, 2.906, 17.161], [-0.92, 3.347, 19.146], [-5.632, 2.441, 19.138], [-2.487, -1.192, 19.148], [-5.638, -3.922, 19.169], [-4.061, 0.63, 19.161], [-2.49, 5.158, 19.16], [-4.848, -1.648, 19.156], [-3.279, 2.896, 19.163], [-1.7, 7.437, 19.156], [-1.702, 1.076, 20.568], [-6.419, 0.173, 20.535], [-4.854, 4.708, 20.551], [-5.897, -2.558, 21.256], [-4.33, 1.988, 21.27], [-2.747, 6.526, 21.25], [-3.803, -0.74, 21.978], [-2.226, 3.804, 21.971], [-6.934, 2.89, 22.011], [-4.591, -3.012, 23.362], [-3.011, 1.53, 23.347], [-1.439, 6.066, 23.348], [-6.156, -1.194, 23.343], [-4.581, 3.348, 23.388], [-1.441, -0.285, 23.353], [-0.654, 1.986, 23.354], [-5.371, 1.07, 23.377], [-3.805, 5.611, 23.328], [-1.708, 1.103, 25.307], [-6.457, 0.138, 25.321], [-4.87, 4.777, 25.327], [-3.817, -0.743, 25.479], [-2.236, 3.793, 25.446], [-6.925, 2.881, 25.566], [-5.885, -2.545, 25.366], [-4.286, 1.944, 25.359], [-2.745, 6.476, 25.32]]}}, {"contact_face": "(0001)", "contact_strains_percent": [-2.6, -2.6], "area_angstrom2": 60.0, "formula": "Al28Ga29N60Ni53Y21", "electron_barrier_eV": 1.34, "hole_barrier_eV": 2.84, "interface_energy_J_per_m2": 0.92, "rough_electron_barrier_at_the_opposite_face_eV": 1.35, "k_mesh": [4, 4, 1], "largest_force_eV_per_angstrom": 0.172, "relaxation_settled": true, "thickest_mixed_layer_angstrom": 2.2, "contact_atoms": 74, "contact_atoms_over_3.6_angstrom_from_the_semiconductors": 56, "structure_from_the_learned_potential": {"lattice_angstrom": [[-1.573, 8.172, 0.0], [-6.291, -5.448, 0.0], [2.251, 1.256, 39.801]], "species": ["Ni", "Ni", "Ni", "Ni", "Ni", "Ni", "Ni", "Ni", "Ni", "Y", "Y", "Y", "Y", "N", "N", "N", "N", "N", "N", "N", "Ga", "Ga", "Ga", "Ga", "Ga", "Ga", "Ga", "N", "N", "N", "N", "N", "N", "N", "Al", "Al", "Al", "Al", "Al", "Al", "Al", "N", "N", "N", "N", "N", "N", "N", "Ga", "Ga", "Ga", "Ga", "Ga", "Ga", "Ga", "N", "N", "N", "N", "N", "N", "N", "Al", "Al", "Al", "Al", "Al", "Al", "Al", "N", "N", "N", "N", "N", "N", "N", "Ga", "Ga", "Ga", "Ga", "Ga", "Ga", "Ga", "N", "N", "N", "N", "N", "N", "N", "Al", "Al", "Al", "Al", "Al", "Al", "Al", "N", "N", "N", "N", "N", "N", "N", "Ga", "Ga", "Ga", "Ga", "Ga", "Ga", "Ga", "Al", "Al", "Al", "N", "N", "N", "N", "N", "N", "Al", "N", "Al", "Al", "Al", "Y", "N", "N", "N", "N", "Y", "Y", "Ni", "Ni", "Y", "Y", "Ga", "Ni", "Ni", "Ni", "Ni", "Ni", "Ni", "Ni", "Ni", "Ni", "Ni", "Ni", "Ni", "Y", "Y", "Y", "Ni", "Ni", "Ni", "Ni", "Ni", "Ni", "Ni", "Ni", "Ni", "Ni", "Ni", "Ni", "Y", "Y", "Y", "Ni", "Ni", "Ni", "Y", "Y", "Y", "Ni", "Ni", "Ni", "Ni", "Ni", "Ni", "Ni", "Ni", "Ni", "Ni", "Ni", "Ni", "Y", "Y", "Y", "Ni", "Ni", "Ni"], "cartesian_positions_angstrom": [[-3.794, -2.544, -14.537], [-6.675, 1.149, -14.482], [-2.15, 2.029, -14.441], [-1.316, 4.308, -14.382], [-2.905, -0.243, -14.411], [-0.541, 0.192, -14.376], [-3.689, 3.894, -14.346], [-6.043, 3.4, -14.312], [-5.259, -0.715, -14.272], [-4.228, 1.633, -12.591], [-6.544, -3.061, -12.544], [-1.449, 6.378, -12.18], [-3.244, -1.842, -12.15], [-3.154, 5.508, -10.655], [-4.744, -2.718, -10.634], [-3.213, -0.008, -10.643], [-6.354, 0.054, -10.58], [-1.506, 2.672, -10.554], [-7.848, 2.715, -10.573], [-4.662, 2.674, -10.537], [-4.706, 4.475, -9.898], [-1.598, 4.483, -9.882], [-3.077, 1.796, -9.835], [-4.814, -0.867, -9.86], [-6.25, 1.858, -9.805], [-1.589, -0.834, -9.828], [-6.25, -3.684, -9.772], [-4.715, 4.541, -7.941], [-1.585, 4.535, -7.928], [-4.733, -0.907, -7.918], [-3.131, 1.806, -7.893], [-1.582, -0.899, -7.902], [-6.275, -3.639, -7.862], [-6.288, 1.821, -7.875], [-3.15, 5.447, -7.331], [-4.707, 2.726, -7.315], [-4.703, -2.72, -7.313], [-6.305, -0.002, -7.317], [-1.57, 2.725, -7.305], [-3.159, -0.001, -7.306], [-7.863, 2.716, -7.287], [-4.712, -2.722, -5.435], [-6.296, -0.002, -5.437], [-3.152, -0.002, -5.431], [-4.716, 2.728, -5.435], [-0.004, -0.003, -5.418], [-1.572, 2.727, -5.429], [-3.148, 5.449, -5.447], [-6.288, -3.629, -4.755], [-1.577, 4.543, -4.756], [-4.723, -0.908, -4.754], [-6.288, 1.815, -4.756], [-1.578, -0.91, -4.754], [-3.145, 1.817, -4.756], [-4.715, 4.541, -4.755], [-6.291, -3.632, -2.798], [-1.573, 4.54, -2.798], [-4.718, -0.908, -2.798], [-6.291, 1.816, -2.798], [-1.573, -0.908, -2.798], [-3.145, 1.816, -2.798], [-4.718, 4.54, -2.798], [-4.718, -2.724, -2.226], [-6.291, 0.0, -2.226], [-3.145, 0.0, -2.226], [-4.718, 2.724, -2.226], [0.0, 0.0, -2.226], [-1.573, 2.724, -2.226], [-3.145, 5.448, -2.226], [-4.718, -2.724, -0.334], [-6.291, 0.0, -0.334], [-3.145, 0.0, -0.334], [-4.718, 2.724, -0.334], [0.0, 0.0, -0.334], [-1.573, 2.724, -0.334], [-3.145, 5.448, -0.334], [-6.291, -3.632, 0.334], [-1.573, 4.54, 0.334], [-4.718, -0.908, 0.334], [-6.291, 1.816, 0.334], [-1.573, -0.908, 0.334], [-3.145, 1.816, 0.334], [-4.718, 4.54, 0.334], [-6.291, -3.632, 2.3], [-1.573, 4.54, 2.3], [-4.718, -0.908, 2.3], [-6.291, 1.816, 2.3], [-1.573, -0.908, 2.3], [-3.145, 1.816, 2.3], [-4.718, 4.54, 2.3], [-4.718, -2.724, 2.872], [-6.291, 0.0, 2.872], [-3.145, 0.0, 2.872], [-4.718, 2.724, 2.872], [0.0, 0.0, 2.872], [-1.573, 2.724, 2.872], [-3.145, 5.448, 2.872], [-4.702, -2.763, 4.767], [-6.283, 0.0, 4.896], [-3.104, -0.015, 4.774], [-4.7, 2.764, 4.786], [-0.037, 0.006, 4.772], [-1.584, 2.703, 4.804], [-3.192, 5.484, 4.815], [-6.265, -3.64, 5.403], [-1.653, 4.529, 5.303], [-4.624, -0.972, 5.353], [-6.301, 1.912, 5.321], [-1.558, -0.89, 5.542], [-3.18, 1.776, 5.377], [-4.727, 4.558, 5.513], [-6.267, 0.005, 7.179], [-4.748, 2.671, 7.879], [-1.582, 2.696, 7.565], [-6.286, 1.824, 7.31], [-6.291, -3.626, 7.376], [-3.17, 1.806, 7.395], [-4.701, -0.916, 7.309], [-1.556, 4.522, 7.36], [-4.767, 4.547, 7.599], [-4.862, -2.618, 8.135], [-1.546, -0.888, 7.563], [-3.229, 0.001, 8.083], [-7.755, 2.774, 8.077], [-3.087, 5.423, 8.084], [-6.903, -0.644, 10.508], [-5.214, -2.365, 9.935], [-3.457, 0.062, 9.888], [-7.449, 2.947, 9.876], [-2.818, 5.201, 9.894], [-4.785, 4.351, 10.529], [-1.508, -0.776, 10.538], [-4.117, -1.409, 11.19], [-6.65, 1.974, 11.264], [-6.083, -3.603, 11.671], [-4.082, 1.197, 11.683], [-2.733, 5.436, 12.6], [-5.126, 5.13, 13.176], [-6.653, 0.547, 13.194], [-2.747, -0.825, 13.214], [-1.972, 7.722, 13.266], [-3.52, 3.334, 13.328], [-5.878, 2.856, 13.3], [-1.188, 3.737, 13.237], [-5.137, -1.244, 13.299], [-1.945, 1.451, 13.367], [-6.442, -0.8, 15.269], [-1.694, 0.063, 15.274], [-4.856, 3.776, 15.271], [-2.752, 5.56, 15.433], [-4.314, 1.01, 15.182], [-5.891, -3.538, 15.18], [-3.804, -1.712, 15.277], [-6.922, 1.9, 15.28], [-2.203, 2.844, 15.302], [-1.176, 3.735, 17.292], [-2.754, -0.804, 17.276], [-5.892, 2.83, 17.257], [-6.677, 0.559, 17.28], [-1.96, 1.462, 17.264], [-5.111, 5.104, 17.281], [-5.111, -1.257, 17.26], [-1.955, 7.821, 17.277], [-3.535, 3.283, 17.278], [-2.746, 5.557, 18.721], [-4.325, 1.013, 18.654], [-5.891, -3.533, 18.657], [-6.41, -0.803, 19.372], [-1.697, 0.102, 19.37], [-4.849, 3.731, 19.369], [-3.804, -1.708, 20.094], [-6.935, 1.926, 20.12], [-2.222, 2.822, 20.086], [-5.369, 0.109, 21.472], [-0.651, 1.016, 21.466], [-3.796, 4.648, 21.452], [-6.156, -2.16, 21.479], [-3.013, 6.918, 21.5], [-4.58, 2.379, 21.494], [-1.437, 5.103, 21.458], [-3.017, 0.562, 21.447], [-6.154, 4.193, 21.463], [-2.735, 5.48, 23.432], [-4.294, 0.978, 23.438], [-5.871, -3.544, 23.426], [-3.81, -1.709, 23.586], [-6.944, 1.932, 23.683], [-2.206, 2.837, 23.567], [-6.437, -0.756, 23.449], [-1.748, 0.168, 23.438], [-4.836, 3.792, 23.448]]}, "structure_relaxed_in_r2scan": {"lattice_angstrom": [[-1.573, 8.172, 0.0], [-6.291, -5.448, 0.0], [1.948, 1.355, 39.782]], "species": ["Ni", "Ni", "Ni", "Ni", "Ni", "Ni", "Ni", "Ni", "Ni", "Y", "Y", "Y", "Y", "N", "N", "N", "N", "N", "N", "N", "Ga", "Ga", "Ga", "Ga", "Ga", "Ga", "Ga", "N", "N", "N", "N", "N", "N", "N", "Al", "Al", "Al", "Al", "Al", "Al", "Al", "N", "N", "N", "N", "N", "N", "N", "Ga", "Ga", "Ga", "Ga", "Ga", "Ga", "Ga", "N", "N", "N", "N", "N", "N", "N", "Al", "Al", "Al", "Al", "Al", "Al", "Al", "N", "N", "N", "N", "N", "N", "N", "Ga", "Ga", "Ga", "Ga", "Ga", "Ga", "Ga", "N", "N", "N", "N", "N", "N", "N", "Al", "Al", "Al", "Al", "Al", "Al", "Al", "N", "N", "N", "N", "N", "N", "N", "Ga", "Ga", "Ga", "Ga", "Ga", "Ga", "Ga", "Al", "Al", "Al", "N", "N", "N", "N", "N", "N", "Al", "N", "Al", "Al", "Al", "Y", "N", "N", "N", "N", "Y", "Y", "Ni", "Ni", "Y", "Y", "Ga", "Ni", "Ni", "Ni", "Ni", "Ni", "Ni", "Ni", "Ni", "Ni", "Ni", "Ni", "Ni", "Y", "Y", "Y", "Ni", "Ni", "Ni", "Ni", "Ni", "Ni", "Ni", "Ni", "Ni", "Ni", "Ni", "Ni", "Y", "Y", "Y", "Ni", "Ni", "Ni", "Y", "Y", "Y", "Ni", "Ni", "Ni", "Ni", "Ni", "Ni", "Ni", "Ni", "Ni", "Ni", "Ni", "Ni", "Y", "Y", "Y", "Ni", "Ni", "Ni"], "cartesian_positions_angstrom": [[-3.788, -2.473, -14.539], [-6.656, 1.222, -14.485], [-2.125, 2.102, -14.449], [-1.291, 4.364, -14.364], [-2.898, -0.153, -14.393], [-0.531, 0.236, -14.361], [-3.67, 3.983, -14.349], [-6.035, 3.472, -14.312], [-5.252, -0.645, -14.248], [-4.236, 1.811, -12.671], [-6.501, -3.09, -12.571], [-1.428, 6.332, -12.204], [-3.246, -1.777, -12.168], [-3.154, 5.521, -10.632], [-4.738, -2.705, -10.609], [-3.204, -0.019, -10.57], [-6.362, 0.054, -10.524], [-1.502, 2.675, -10.537], [-7.843, 2.712, -10.542], [-4.662, 2.68, -10.517], [-4.708, 4.489, -9.916], [-1.606, 4.482, -9.88], [-3.079, 1.791, -9.85], [-4.814, -0.866, -9.85], [-6.253, 1.86, -9.803], [-1.578, -0.836, -9.819], [-6.251, -3.677, -9.779], [-4.715, 4.544, -7.93], [-1.59, 4.534, -7.904], [-4.736, -0.906, -7.888], [-3.131, 1.808, -7.879], [-1.578, -0.899, -7.871], [-6.274, -3.639, -7.847], [-6.286, 1.823, -7.851], [-3.151, 5.447, -7.331], [-4.704, 2.728, -7.323], [-4.703, -2.72, -7.318], [-6.307, -0.001, -7.32], [-1.57, 2.722, -7.311], [-3.159, 0.001, -7.312], [-7.86, 2.718, -7.289], [-4.711, -2.724, -5.424], [-6.296, -0.002, -5.425], [-3.151, -0.001, -5.419], [-4.713, 2.728, -5.426], [-0.002, -0.002, -5.405], [-1.569, 2.726, -5.419], [-3.148, 5.448, -5.433], [-6.287, -3.63, -4.759], [-1.576, 4.542, -4.76], [-4.723, -0.908, -4.76], [-6.286, 1.815, -4.762], [-1.578, -0.911, -4.759], [-3.144, 1.817, -4.761], [-4.715, 4.54, -4.758], [-6.291, -3.632, -2.798], [-1.573, 4.54, -2.798], [-4.718, -0.908, -2.798], [-6.291, 1.816, -2.798], [-1.573, -0.908, -2.798], [-3.145, 1.816, -2.798], [-4.718, 4.54, -2.798], [-4.718, -2.724, -2.226], [-6.291, 0.0, -2.226], [-3.145, 0.0, -2.226], [-4.718, 2.724, -2.226], [0.0, 0.0, -2.226], [-1.573, 2.724, -2.226], [-3.145, 5.448, -2.226], [-4.718, -2.724, -0.334], [-6.291, 0.0, -0.334], [-3.145, 0.0, -0.334], [-4.718, 2.724, -0.334], [0.0, 0.0, -0.334], [-1.573, 2.724, -0.334], [-3.145, 5.448, -0.334], [-6.291, -3.632, 0.334], [-1.573, 4.54, 0.334], [-4.718, -0.908, 0.334], [-6.291, 1.816, 0.334], [-1.573, -0.908, 0.334], [-3.145, 1.816, 0.334], [-4.718, 4.54, 0.334], [-6.291, -3.632, 2.3], [-1.573, 4.54, 2.3], [-4.718, -0.908, 2.3], [-6.291, 1.816, 2.3], [-1.573, -0.908, 2.3], [-3.145, 1.816, 2.3], [-4.718, 4.54, 2.3], [-4.718, -2.724, 2.872], [-6.291, 0.0, 2.872], [-3.145, 0.0, 2.872], [-4.718, 2.724, 2.872], [0.0, 0.0, 2.872], [-1.573, 2.724, 2.872], [-3.145, 5.448, 2.872], [-4.707, -2.746, 4.741], [-6.3, 0.002, 4.743], [-3.111, 0.025, 4.756], [-4.722, 2.733, 4.805], [0.008, -0.03, 4.772], [-1.571, 2.74, 4.743], [-3.19, 5.462, 4.804], [-6.292, -3.645, 5.371], [-1.594, 4.556, 5.4], [-4.699, -0.911, 5.324], [-6.285, 1.791, 5.469], [-1.567, -0.891, 5.498], [-3.125, 1.84, 5.436], [-4.753, 4.54, 5.512], [-6.213, -0.186, 7.913], [-4.685, 2.625, 8.041], [-1.446, 2.78, 7.91], [-6.254, 1.712, 7.469], [-6.287, -3.655, 7.281], [-3.066, 1.873, 7.413], [-4.667, -0.908, 7.207], [-1.603, 4.567, 7.342], [-4.82, 4.54, 7.607], [-4.912, -2.593, 7.994], [-1.557, -0.862, 7.514], [-3.227, 0.04, 7.944], [-7.756, 2.777, 8.034], [-3.15, 5.456, 8.024], [-7.413, -0.502, 10.75], [-6.143, -1.746, 9.348], [-3.685, 0.074, 9.729], [-7.626, 3.207, 9.845], [-3.069, 5.422, 9.867], [-4.874, 4.38, 10.534], [-1.752, -0.614, 10.49], [-4.591, -1.443, 10.744], [-6.926, 2.154, 11.225], [-6.385, -3.387, 11.469], [-4.368, 1.244, 11.492], [-3.132, 5.692, 12.705], [-5.474, 5.294, 13.087], [-6.977, 0.744, 13.213], [-3.063, -0.656, 13.152], [-2.265, 7.94, 13.221], [-3.827, 3.494, 13.225], [-6.167, 3.014, 13.246], [-1.526, 3.938, 13.289], [-5.452, -1.077, 13.145], [-2.236, 1.64, 13.241], [-6.695, -0.628, 15.231], [-2.037, 0.241, 15.208], [-5.139, 3.977, 15.209], [-3.021, 5.728, 15.467], [-4.628, 1.188, 15.05], [-6.196, -3.359, 15.048], [-4.096, -1.544, 15.211], [-7.219, 2.088, 15.249], [-2.541, 2.98, 15.263], [-1.464, 3.905, 17.247], [-3.042, -0.636, 17.238], [-6.179, 3.007, 17.202], [-6.967, 0.735, 17.251], [-2.249, 1.636, 17.214], [-5.389, 5.282, 17.239], [-5.392, -1.086, 17.201], [-2.251, 7.997, 17.219], [-3.826, 3.458, 17.229], [-3.027, 5.733, 18.716], [-4.612, 1.185, 18.58], [-6.173, -3.363, 18.581], [-6.695, -0.632, 19.33], [-1.985, 0.276, 19.33], [-5.134, 3.905, 19.326], [-4.101, -1.534, 20.065], [-7.216, 2.108, 20.098], [-2.508, 2.986, 20.046], [-5.654, 0.285, 21.436], [-0.938, 1.191, 21.428], [-4.083, 4.819, 21.41], [-6.446, -1.993, 21.431], [-3.3, 7.089, 21.467], [-4.861, 2.549, 21.449], [-1.722, 5.272, 21.424], [-3.304, 0.731, 21.409], [-6.441, 4.366, 21.43], [-3.013, 5.641, 23.394], [-4.573, 1.135, 23.41], [-6.148, -3.386, 23.396], [-4.092, -1.54, 23.558], [-7.231, 2.101, 23.667], [-2.494, 3.013, 23.522], [-6.712, -0.577, 23.416], [-2.04, 0.364, 23.412], [-5.137, 3.969, 23.415]]}}], "notes_on_the_results": {"notes": ["in 1 of its 2 cells the two crystals have mixed, so the interface isn't abrupt: the barrier there is that of the mixed layer found, and not of the contact's own crystal and face, and the interface energy includes the heat of that reaction, as far as this thin cell and short search let it go", "the search could add or remove atoms at the chemical potentials given, as if from a reservoir, and the interface energy includes what that gained; had the two crystals been their only source, with pure elements left over or the alloy's proportions shifted, the same cells would give 1.40 J/m², or less if those elements reacted in turn"]}, "run_times": ["structure search with the learned potential PET-MAD, 2 runs (191 to 201 atoms): 1,110 to 1,121 s each on 16 vCPUs (AMD EPYC).", "r²SCAN relaxation in our DFT code, 2 runs (191 to 201 atoms): 308 to 4,355 s each on 16 vCPUs (AMD EPYC, Intel Xeon).", "r²SCAN single point in our DFT code (201 atoms): 4,700 s on 16 vCPUs (AMD EPYC).", "r²SCAN single point in our DFT code (191 atoms): 1,051 s on 16 vCPUs (AMD EPYC)."]}